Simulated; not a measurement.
{"formula": "Nb0.5Mo0.5Pt", "space_group": "Pmma", "property": "random alloy", "of": {"alloy": "Nb1-xMoxPt", "x": 0.5}, "method": {"name": "r²SCAN on a special quasirandom cell of 64 atoms, at 0 K and without the entropy of mixing", "program": "The DFT code, and icet 4.0 for the arrangement", "known_error": "We have no test on such alloys, and in our tests on eight alloys of two metals, the mixing energy missed the measured or fitted one by 17 meV per atom on average, and by 48 in Cu–Au."}, "notes": ["The cell's spins were started in the antiferromagnetic order that was found for NbPt. No other start was tried, so a lower state may exist, and a real alloy's spins may be disordered. The mixing energy is taken from each end member's own lowest state, which for MoPt has no moments.", "The distances are means over each shared site's 12 nearest atoms.", "The formation energy is relative to bcc Mo, bcc Nb and fcc Pt."], "values": {"mixing_energy_meV_per_atom": -17.6, "interaction_parameter_eV_per_shared_site": -0.141, "formation_energy_eV_per_atom": -0.538, "net_spin_moment_μB_per_atom": 0.0, "density_g_per_cm3": 15.36, "volume_Å3_per_atom": 15.65, "volume_above_vegards_law_percent": -0.3, "mean_nearest_neighbour_distances_Å": {"Nb–Nb": 2.86, "Nb–Mo": 2.79, "Nb–Pt": 2.82, "Mo–Mo": 2.76, "Mo–Pt": 2.81}}, "structure": {"cell": {"a": 4.545, "b": 2.76, "c": 4.991}, "sites": [[{"Nb": 0.5, "Mo": 0.5}, "2e", 0.25, 0, 0.1699], ["Pt", "2f", 0.25, 0.5, 0.6686]], "relaxed_in": "r²SCAN", "starting_structure": "one between the relaxed NbPt and MoPt, both begun in the structure of NbPt, which is a calculated one from the Materials Project"}, "ground_state": {"method": "r²SCAN", "program": "dft", "energy_above_hull_meV_per_atom": 40}, "notes_on_the_results": {"notes": ["Among measured and predicted phases the hull is of NbPt2 (Immm) and Mo, and lies 58 meV per atom below the end members in this structure, from which the mixing energy is taken.", "The mixing energy takes the end members on the cell's own k-points, and would be −17.4 meV per atom with them on their usual meshes. In our tests on small cells of metals, the k-points left errors of up to 4 meV per atom in the mixing energy.", "The cell ended with next to no moment.", "The structure is the supercell's average, in NbPt's symmetry, and the atoms lie up to 0.08 Å from its sites. A learned potential took the relaxation's first steps, and DFT finished it."]}, "run_times": {"this_property": ["r²SCAN single point, 14 runs: from 6 s (4 atoms, 144 k-points, spin-polarised) to 49 s (8 atoms, 1,512 k-points, spin-polarised) on 4 vCPUs, summing to 4.4 min.", "r²SCAN single point, 4 runs (8 atoms, spin-polarised, light settings): from 10 s to 19 s (both of those: 360 k-points) on 16 vCPUs (AMD EPYC), summing to 52 s.", "r²SCAN relaxation, 4 runs: from 6 s (4 atoms, 600 k-points, spin-polarised, 5 steps) to 31 s (4 atoms, 3,060 k-points, spin-polarised, 5 steps) on 16 vCPUs, summing to 81 s.", "r²SCAN relaxation, 3 runs: from 11 s (4 atoms, 600 k-points, 5 steps) to 38 s (8 atoms, 300 k-points, spin-polarised, 5 steps) on 4 vCPUs, summing to 72 s.", "r²SCAN relaxation (4 atoms, 3,024 k-points, spin-polarised, 5 steps): 5 s on one H100 GPU.", "r²SCAN single point with band energies (8 atoms, 1,512 k-points, bands at 294 k-points, spin-polarised): 98 s on 4 vCPUs (Intel Xeon Platinum 8375C).", "r²SCAN single point with density of states (8 atoms, 192 k-points, 1,536-point k-mesh for the density of states, spin-polarised): 4 s on one H100 GPU.", "r²SCAN+SOC single point with density of states (8 atoms, 192 k-points, 1,536-point k-mesh for the density of states): 16 s on one H100 GPU.", "The learned potential PET-MAD, first guess at the structure, which DFT may not use (4 atoms): 9 s on 4 vCPUs (Intel Xeon).", "r²SCAN single point, 12 runs: from 9 s (4 atoms, 144 k-points, spin-polarised) to 66 s (4 atoms, 1,920 k-points) on 4 vCPUs (Intel Xeon), summing to 4.6 min.", "r²SCAN single point, 2 runs: 63 s (8 atoms, 960 k-points, spin-polarised) and 11 min (64 atoms, 120 k-points) on 16 vCPUs (Intel Xeon).", "r²SCAN relaxation (4 atoms, 600 k-points, 5 steps): 17 s on 4 vCPUs (Intel Xeon).", "r²SCAN relaxation, 3 runs (6 steps): from 17 s (4 atoms, 3,520 k-points) to 32 min (64 atoms, 4×4×4 k-mesh, spin-polarised) on 16 vCPUs (Intel Xeon), summing to 52 min.", "r²SCAN single point with band energies (4 atoms, 672 k-points, bands at 558 k-points): 20 s on 4 vCPUs (Intel Xeon).", "The learned potential PET-OMat, relaxations of the shaken end members, with the choice of their supercell (64 atoms): 19 s on 4 vCPUs (Intel Xeon).", "icet and the learned potential PET-OMat, search for a special quasirandom structure, and its relaxation to start DFT from (64 atoms): 22 s on 4 vCPUs (Intel Xeon).", "Together these used 19 vCPU-hours and 25 s of an H100.", "Of these, the runs added for a random alloy's supercell (methods run: r²SCAN, a learned potential) used 19 vCPU-hours and 5 s of an H100.", "A calculation may also rest on runs that weren't added for it.", "Its runs, timed or not, include those on its pure end members."]}}